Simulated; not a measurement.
{"formula": "NbVGa", "space_group": "Imma", "property": "magnetic ordering temperature, exchange couplings and magnons", "method": {"name": "r²SCAN linear response, with a classical Monte Carlo", "program": "The DFT code and UppASD 6.0.2"}, "notes": ["The spins are turned slightly, with all the electrons free to relax, and the energy is mapped on E = −Σ J e·e over pairs of unit vectors, so a positive J favours parallel spins.", "The model leaves out anisotropy, which can hold a collinear order against a small gain.", "The Curie–Weiss temperature is much rougher than an ordering temperature, and can have the wrong sign where couplings compete.", "A coupling's neighbours are the number of such pairs that an atom of its first site has, on average."], "caution": "Some of these results are doubtful; see the notes after them.", "structure": {"cell": {"a": 4.909, "b": 5.134, "c": 7.293}, "sites": [["Nb", "4e", 0, 0.25, 0.6271], ["V", "4c", 0.25, 0.25, 0.25], ["Ga", "4a", 0, 0, 0]], "relaxed_in": "r²SCAN", "starting_structure": "a calculated one from the Alexandria database"}, "values": {"neel_temperature_K": null, "mean_field_temperature_K": null, "curie_weiss_temperature_K": -377, "model_keeps_the_order": false, "magnon_bandwidth_meV": null, "mean_spins_with_what_they_induce_μB": {"V": 0.61}, "chief_couplings": [{"pair": "V–V", "distance_Å": 2.45, "neighbours": 2, "spins": "opposed", "J_meV": -34.5}, {"pair": "V–V", "distance_Å": 4.46, "neighbours": 4, "spins": "parallel", "J_meV": -3.7}, {"pair": "V–V", "distance_Å": 4.91, "neighbours": 2, "spins": "parallel", "J_meV": 6.3}, {"pair": "V–V", "distance_Å": 5.09, "neighbours": 4, "spins": "opposed", "J_meV": -5.3}, {"pair": "V–V", "distance_Å": 5.09, "neighbours": 4, "spins": "opposed", "J_meV": -0.7}, {"pair": "V–V", "distance_Å": 5.69, "neighbours": 4, "spins": "opposed", "J_meV": 2.1}, {"pair": "V–V", "distance_Å": 6.63, "neighbours": 8, "spins": "parallel", "J_meV": -0.43}]}, "ground_state": {"method": "r²SCAN", "program": "dft", "energy_above_hull_meV_per_atom": 73, "magnetic_order": "antiferromagnetic"}, "notes_on_the_results": {"notes": ["The state that began with all its spins parallel has lost its moments, and lies 8.0 meV per spin above this order in r²SCAN, which is far less than parallel spins do in the model. So its spins don't follow the model, and none of these values can be relied on.", "In this calculation it is a metal.", "All of one atom's couplings add up to: V +84.9 meV. In such a sum each counts as positive where it favours this order. The model fades them out between 12 and 24 Å, and each sum is of the faded ones, though the chief couplings are given whole. In the model, parallel spins lie 91 meV per spin above this order, with the structure held.", "Cooled in UppASD, the model ends in a spiral or canted state, 8.0 meV per spin below this order. That gain is 15.9% of the cooled state's energy. In that state the V–V pairs at 5.09 Å that are opposed in this order have a mean cosine of 0.00, and the V–V pairs at 5.69 Å that are opposed in this order have a mean cosine of +1.00.", "In a classical Monte Carlo (UppASD) the cooled state orders at 217 K, against 391 K in mean field. Since that state isn't the collinear order that was calculated, neither of its temperatures is given as a value. Couplings from small turns may not hold so far from the calculated order, so they suggest only that turning some spins would lower it. Moments this small change their size as they turn, which the model leaves out, so the temperatures may be wrong by a factor of two or more.", "The response is on a k-mesh of 500 points, with a smearing of 0.1 eV.", "A metal's distant couplings converge slowly. In our test on 142 metals of up to 16 atoms, by the force theorem, a k-mesh 1.5 times as fine, with the couplings faded out by 36 Å, changed the mean-field temperature by a median 1%. It changed those stiffnesses and magnon speeds that we would give as values by a median 3%, and one in ten by over 14%, and it reversed the order's stability against small turns in 9 of the metals.", "The remaining notes are on the crystal's structure and ground state.", "DFT often gives a metal weak moments that the real one lacks, so this one's may not be real."]}, "run_times": {"this_property": ["r²SCAN single point (12 atoms, 90 k-points, spin-polarised, light settings): 18 s on 4 vCPUs (AMD EPYC).", "r²SCAN single point with exchange couplings (12 atoms, 500 k-points, spin-polarised): 8.2 min on 16 vCPUs (Intel Xeon).", "UppASD, classical Heisenberg Monte Carlo temperature scan with the model's ground state (4 spins and 2,552 couplings per cell, supercells of some thousands of spins): 5.1 min on 4 vCPUs (Intel Xeon).", "Together these used 2.5 vCPU-hours."]}}